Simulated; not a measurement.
{"material": "amorphous C₈₁H₁₉ at 2.910 g/cm³", "family": "covalent amorphous films", "design": {"base": "C", "second": "H", "second_percent": 19, "third": null, "third_percent": 0, "fourth": null, "fourth_percent": 0, "packing": 95}, "nominal_atomic_percent": {"C": 81.0, "H": 19.0}, "method": "One cell of this glass, which learned potentials quenched from the melt and DFT then relaxed. One cell's values scatter about the glass's. Springs hindered gas molecules from forming while it was hot, and where there is Si they also hinder any O from bonding to C or H. The density is an input. So fast a quench leaves far more dangling bonds than a real film has, and the composition may really crystallise or unmix. VASP then calculated the cells in r²SCAN+rVV10 at one k-point, without spin. A cell counts as relaxed if no force is over 0.15 eV/Å. A learned potential proposes how the ions follow a strain or a field, and directions in which it slides are pinned. That can leave one cell's modulus a fifth too high. The moduli are Voigt's averages, an upper bound. Neighbours are counted within 0.4 Å of the sum of their covalent radii but not across four-membered rings, and their means are over the atoms other than hydrogen. The mean bond length averages each kind of bond's median, and leaves out bonds to hydrogen. The formation energy is from the elements' crystals and molecules, whose runs had their own cutoff and k-meshes, with no correction. The electrons' responses are plain r²SCAN's. The spectrum is of independent electrons on a finer mesh, with the empty bands raised by HSE06's shift. The index is at 633 nm, from ε∞ in a finite field, with that spectrum's dispersion. A defect's absorption can pull a cell's index below √ε∞.", "check_against_measurements": {"summary": "Against measurements on deposited films, at their measured densities, this method's mean error, and its root-mean-square error in a change, were: Young's modulus 15% high and 31% (9 cases, and 4 with no value); index 31% high and 76% (10 cases, and 7 with no value); dielectric constant κ 4% low and 23% (13 cases, and 1 with no value). Over amorphous materials of all sorts, they were 1% high and 2% for 50 bond lengths, and 1% high and 13% for 53 coordination numbers. The index did no better than predicting no change. No formation energy or thermal conductivity was compared.", "properties": {"Young's modulus": {"bar": "missed, with an error in a change of 31%, against a bar of 22% and 143% for predicting no change", "least_change_taken_as_resolved": "37%"}, "dielectric constant κ": {"bar": "missed, with an error in a change of 23%, against a bar of 15% and 40% for predicting no change", "least_change_taken_as_resolved": "27%"}, "mean bond length": {"bar": "missed, with an error in a change of 2.7% among films, against a bar of 2% and 22% for predicting no change", "least_change_taken_as_resolved": "4%"}, "mean coordination number": {"bar": "missed, with an error in a change of 13% (15% among films), against a bar of 10% and 69% for predicting no change", "least_change_taken_as_resolved": "17%"}}, "failed": {"refractive index": "an error in a change of 76%, against a bar of 3.5% and 18% for predicting no change"}}, "atoms_in_the_cell": {"C": 94, "H": 22}, "density_g_per_cm3": 2.91, "youngs_modulus_gpa": 612.806, "mean_coordination": 3.66, "mean_bond_length_angstrom": 1.486, "formation_energy_ev_per_atom": 0.454, "pressure_gpa": 32.523, "bulk_modulus_gpa": 360.45, "shear_modulus_gpa": 251.842, "hse06_gap_between_levels_at_gamma_ev": 0.327, "failures": ["It gave no response to a field. Its gap in r²SCAN is under 0.25 eV, which is too narrow for a finite field."], "structure_from_the_learned_potential": {"cubic_cell_side_angstrom": 8.693, "positions_angstrom": {"C": [[5.521, 0.235, 6.702], [3.152, 0.356, 3.244], [2.223, 3.298, 2.21], [5.057, 7.233, 8.387], [3.306, 8.461, 5.782], [2.668, 6.59, 0.168], [1.4, 1.85, 0.254], [7.144, 2.217, 7.041], [0.725, 3.223, 6.693], [8.207, 5.72, 6.741], [1.966, 6.79, 6.555], [4.067, 4.75, 6.633], [0.018, 2.359, 0.238], [7.603, 2.617, 3.562], [5.953, 7.606, 7.252], [8.233, 1.624, 1.415], [2.751, 4.275, 6.2], [4.956, 5.653, 1.458], [7.008, 4.084, 0.239], [6.168, 6.928, 4.848], [2.29, 2.895, 0.708], [5.263, 5.756, 8.687], [3.618, 7.462, 8.041], [5.232, 8.046, 4.422], [6.815, 2.818, 5.759], [5.831, 8.645, 3.145], [1.307, 3.669, 4.36], [6.651, 3.708, 3.296], [0.478, 3.235, 5.343], [0.051, 2.246, 2.726], [8.014, 2.505, 4.945], [5.963, 3.08, 0.374], [4.25, 4.796, 8.107], [5.611, 7.984, 0.815], [0.933, 8.259, 8.015], [6.761, 5.326, 6.748], [4.017, 4.559, 1.439], [3.871, 7.23, 3.899], [3.637, 2.46, 0.32], [3.377, 4.764, 3.867], [0.903, 1.2, 3.363], [4.039, 1.509, 3.601], [0.841, 7.225, 3.149], [0.73, 0.548, 4.542], [3.101, 0.045, 0.049], [3.987, 1.21, 8.611], [3.053, 5.13, 0.233], [7.989, 7.299, 3.224], [7.328, 8.631, 2.91], [5.846, 6.497, 6.237], [8.387, 8.465, 7.314], [5.244, 7.751, 2.159], [7.368, 6.294, 2.296], [6.579, 4.285, 5.662], [8.514, 1.182, 5.372], [5.327, 1.335, 2.863], [0.341, 5.817, 7.843], [2.828, 8.14, 4.422], [7.576, 0.47, 1.539], [6.869, 8.445, 0.518], [4.223, 5.872, 4.389], [4.655, 0.233, 5.532], [6.37, 4.628, 4.356], [6.184, 2.245, 3.6], [8.301, 3.804, 0.411], [4.476, 1.637, 5.05], [7.609, 7.146, 4.68], [6.577, 5.302, 8.286], [3.783, 7.784, 2.474], [6.073, 2.118, 7.97], [5.677, 5.84, 3.947], [1.753, 0.573, 8.431], [2.483, 4.215, 4.82], [0.604, 4.837, 0.242], [5.859, 6.268, 2.48], [1.875, 0.608, 2.524], [8.501, 2.382, 7.472], [5.788, 2.198, 4.937], [1.388, 7.834, 4.436], [8.57, 6.224, 5.421], [1.153, 6.889, 5.502], [8.223, 1.102, 6.736], [1.433, 7.965, 1.991], [5.16, 1.177, 7.779], [0.928, 3.518, 2.883], [1.419, 6.823, 7.929], [3.358, 7.189, 6.566], [4.548, 3.566, 0.35], [7.199, 8.01, 7.963], [4.339, 6.079, 5.989], [1.964, 4.182, 8.59], [3.252, 4.278, 2.593], [2.727, 7.595, 1.352], [1.868, 3.833, 7.144]], "H": [[7.735, 8.132, 5.096], [3.704, 2.487, 3.363], [2.693, 0.498, 6.306], [4.15, 6.347, 1.556], [5.172, 1.44, 1.807], [0.767, 5.41, 1.158], [7.669, 6.577, 1.3], [0.389, 4.401, 2.566], [6.12, 2.521, 1.279], [7.676, 0.612, 3.642], [4.795, 4.058, 6.208], [2.01, 1.193, 1.641], [2.511, 2.395, 2.685], [0.662, 8.076, 1.246], [8.682, 5.338, 4.783], [6.416, 0.619, 6.242], [8.533, 7.86, 6.433], [1.142, 6.174, 3.142], [7.253, 6.103, 8.567], [3.768, 2.149, 5.7], [6.489, 4.028, 2.293], [7.783, 5.32, 2.488]]}}, "structure_relaxed_by_dft": {"cubic_cell_side_angstrom": 8.693, "positions_angstrom": {"C": [[5.504, 0.247, 6.71], [3.163, 0.347, 3.254], [2.213, 3.301, 2.209], [5.048, 7.224, 8.381], [3.305, 8.466, 5.783], [2.66, 6.58, 0.162], [1.378, 1.849, 0.246], [7.135, 2.219, 7.04], [0.737, 3.2, 6.68], [8.196, 5.753, 6.755], [1.971, 6.792, 6.548], [4.07, 4.738, 6.625], [0.004, 2.369, 0.237], [7.599, 2.622, 3.55], [5.933, 7.6, 7.247], [8.234, 1.636, 1.414], [2.764, 4.24, 6.187], [4.959, 5.636, 1.453], [7.004, 4.084, 0.244], [6.168, 6.937, 4.847], [2.277, 2.895, 0.714], [5.247, 5.747, 8.684], [3.608, 7.46, 8.043], [5.226, 8.045, 4.42], [6.809, 2.823, 5.758], [5.841, 8.643, 3.145], [1.293, 3.693, 4.349], [6.605, 3.701, 3.301], [0.472, 3.237, 5.33], [0.059, 2.267, 2.721], [8.009, 2.506, 4.933], [5.964, 3.071, 0.388], [4.244, 4.789, 8.099], [5.636, 7.956, 0.807], [0.907, 8.242, 8.034], [6.756, 5.33, 6.75], [4.015, 4.548, 1.43], [3.877, 7.231, 3.9], [3.622, 2.466, 0.324], [3.387, 4.759, 3.86], [0.923, 1.215, 3.369], [4.047, 1.504, 3.597], [0.852, 7.22, 3.15], [0.74, 0.559, 4.535], [3.082, 0.043, 0.064], [3.962, 1.216, 8.62], [3.051, 5.118, 0.23], [7.998, 7.31, 3.237], [7.335, 8.636, 2.908], [5.84, 6.5, 6.23], [8.389, 8.46, 7.295], [5.253, 7.747, 2.159], [7.389, 6.288, 2.314], [6.577, 4.29, 5.663], [8.435, 1.154, 5.344], [5.328, 1.329, 2.858], [0.338, 5.818, 7.851], [2.832, 8.134, 4.427], [7.588, 0.467, 1.539], [6.885, 8.44, 0.512], [4.23, 5.868, 4.384], [4.656, 0.235, 5.528], [6.361, 4.633, 4.363], [6.19, 2.259, 3.567], [8.3, 3.807, 0.404], [4.481, 1.648, 5.048], [7.607, 7.171, 4.69], [6.564, 5.303, 8.291], [3.793, 7.78, 2.476], [6.07, 2.11, 7.98], [5.681, 5.853, 3.946], [1.724, 0.569, 8.454], [2.484, 4.208, 4.808], [0.604, 4.838, 0.232], [5.876, 6.263, 2.469], [1.906, 0.605, 2.527], [8.492, 2.373, 7.465], [5.807, 2.163, 4.931], [1.4, 7.837, 4.432], [8.555, 6.263, 5.442], [1.153, 6.912, 5.507], [8.207, 1.101, 6.73], [1.449, 7.965, 2.002], [5.136, 1.187, 7.784], [0.916, 3.547, 2.868], [1.421, 6.813, 7.927], [3.366, 7.187, 6.562], [4.553, 3.565, 0.349], [7.187, 8.024, 7.926], [4.34, 6.071, 5.984], [1.969, 4.163, 8.579], [3.267, 4.262, 2.596], [2.736, 7.594, 1.356], [1.886, 3.792, 7.137]], "H": [[7.718, 8.173, 5.091], [3.703, 2.483, 3.359], [2.694, 0.504, 6.32], [4.163, 6.333, 1.559], [5.165, 1.427, 1.8], [0.792, 5.391, 1.158], [7.733, 6.548, 1.322], [0.37, 4.422, 2.542], [6.137, 2.538, 1.304], [7.659, 0.632, 3.631], [4.794, 4.035, 6.207], [2.149, 1.181, 1.682], [2.472, 2.405, 2.721], [0.683, 8.101, 1.257], [8.661, 5.364, 4.819], [6.393, 0.634, 6.252], [8.571, 7.879, 6.414], [1.141, 6.162, 3.142], [7.221, 6.092, 8.598], [3.771, 2.166, 5.701], [6.495, 4.053, 2.3], [7.798, 5.316, 2.532]]}}, "run_times": ["melt and quenches on learned NEPs in LAMMPS, and an anneal on PET-MAD-S 1.6, 6 runs (115 to 116 atoms): 7,327 to 7,563 s each on 4 vCPUs (AMD EPYC).", "r²SCAN+rVV10 relaxation in VASP, 6 runs (115 to 116 atoms): 310 to 1,383 s each on 16 vCPUs (AMD EPYC, Intel Xeon).", "r²SCAN response to a field in VASP (116 atoms): 791 s on 16 vCPUs (AMD EPYC).", "r²SCAN+rVV10 force constants in VASP (116 atoms): 576 s on 16 vCPUs (AMD EPYC).", "r²SCAN+rVV10 elastic constants in VASP, 6 runs (115 to 116 atoms): 671 to 1,987 s each on 16 vCPUs (AMD EPYC, Intel Xeon).", "HSE06 levels in VASP, 4 runs (115 to 116 atoms): 69 to 608 s each on 16 vCPUs (AMD EPYC, Intel Xeon).", "r²SCAN optical spectrum in VASP, 4 runs (115 to 116 atoms): 248 to 1,341 s each on 16 vCPUs (AMD EPYC, Intel Xeon).", "r²SCAN response to a field in VASP, with no result, 3 runs: 50 to 363 s each on 16 vCPUs (AMD EPYC)."]}